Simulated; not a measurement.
{"material": "amorphous Si₀.₈Sc₀.₂O₁.₉ on 4H-SiC", "family": "amorphous insulators on GaN and silicon carbide", "design": {"channel": "4H-SiC", "host": "Si", "guest": "Sc", "share": 0.2, "nitrogen": 0}, "what": "one periodic stack of amorphous Si₀.₈Sc₀.₂O₁.₉ and 4H-SiC(0001), with two interfaces", "formula": "Sc8C120H24O88Si152", "method": "Quenched from the melt with the learned potential PET-MAD, and partly relaxed in r²SCAN with the channel's inner planes held. The barriers use this stack's line-up, HSE06 edges for the channel, and dielectric-dependent PBE0 edges for the vibrating glass. The channel is two mirrored halves, whose backs are capped with hydrogen and face each other across a gap.", "check_against_measurements": {"summary": "Barriers for holes were compared with 18 photoemission values from three groups, mostly of simple oxides on GaN. A change of insulator within one group's values was 0.63 eV off, against 1.03 eV for predicting no change, but among the metal oxides alone it was hardly better than predicting no change. Barriers for electrons failed the same check (1.6 eV off, no better than no change), and oxynitrides, the interface's own dipole and the other properties are unchecked.", "properties": {"barrier for holes": {"bar": "missed, with an error in a change of 0.63 eV, where 0.5 was allowed and predicting no change gives 1.03", "least_change_taken_as_resolved": "0.65 eV"}}, "failed": {"barrier for electrons": "an error in a change of 1.63 eV, against a bar of 0.50 and 1.60 for predicting no change"}}, "known_limit": "Against 12 measured cases on GaN and SiC, ten of this method's conduction edges were within about 0.8 eV, as often high as low. MgO's was about 3 eV too low, and that of an oxide of Al and Ti 1.5 eV too high. So a change in the barrier for electrons between insulators was no better than predicting none.", "caveats": ["By our own rule, a cell is partly crystallised if its cations' strongest Bragg peak is over half a perfect crystal's. Glassy ones have 0.15 to 0.4 of it, and some lie between.", "The hybrid's gaps of these glasses can miss those of real films by about 2 eV either way. Silica's is 9.9 eV against a measured 8.9 (Afanas'ev and Stesmans, 2000), and MgO's barriers on GaN are 2.3 eV for holes and 0.1 for electrons, against a measured 1.2 and 2.8 (Supardan and colleagues, 2019)."], "against_photoemission": "This very pair wasn't compared. In the check's SiO₂ on 4H-SiC, the insulator's conduction edge over the channel's valence edge is 0.13 eV above one group's measured value, and the barrier for holes is 0.88 eV above one group's measured value. This design may miss by another amount.", "quench_ps": 13.8, "partly_crystallised": false, "strongest_bragg_peak_of_the_cations": 0.176, "barriers_ev": {"electrons": 2.994, "holes": 2.922}, "r2scan_gap_at_one_k_point_ev": 2.01, "largest_force_left_ev_angstrom": 0.052, "structure_from_learned_potential": {"lattice_angstrom": [[9.228, 5.328, 0.0], [-9.228, 5.328, 0.0], [0.0, 0.0, 47.321]], "sites_fractional": [["Si", 0.0029, 0.5013, 0.578], ["Si", 0.172, 0.8405, 0.5784], ["Si", 0.0109, 0.006, 0.5793], ["Si", 0.1691, 0.3347, 0.5761], ["Si", 0.33, 0.6608, 0.5777], ["Si", 0.3402, 0.1725, 0.5771], ["Si", 0.5022, 0.5077, 0.5789], ["Si", 0.6732, 0.8426, 0.5789], ["Si", 0.5026, 0.9978, 0.5802], ["Si", 0.6724, 0.3369, 0.5818], ["Si", 0.8391, 0.6778, 0.5801], ["Si", 0.8415, 0.1721, 0.5787], ["C", 0.1682, 0.6706, 0.5661], ["C", 0.341, 0.0039, 0.5654], ["C", 0.1721, 0.17, 0.5644], ["C", 0.3356, 0.5001, 0.564], ["C", 0.5004, 0.832, 0.5662], ["C", 0.5081, 0.341, 0.5672], ["C", 0.6707, 0.6732, 0.5665], ["C", 0.842, 0.0054, 0.5663], ["C", 0.6696, 0.1681, 0.5677], ["C", 0.8355, 0.5051, 0.5676], ["C", 0.0048, 0.838, 0.5653], ["C", 0.0027, 0.3364, 0.5637], ["Si", 0.1667, 0.6674, 0.5258], ["Si", 0.3349, 0.0004, 0.5257], ["Si", 0.167, 0.1667, 0.5252], ["Si", 0.3339, 0.4999, 0.525], ["Si", 0.4999, 0.8331, 0.526], ["Si", 0.5019, 0.3349, 0.5263], ["Si", 0.6674, 0.668, 0.5262], ["Si", 0.8353, 0.001, 0.526], ["Si", 0.6668, 0.167, 0.5266], ["Si", 0.8331, 0.5007, 0.5266], ["Si", 0.0005, 0.834, 0.5258], ["Si", 1.0, 0.3335, 0.5249], ["C", 0.1667, 0.5, 0.5127], ["C", 0.3333, 0.8333, 0.5127], ["C", 0.1667, 1.0, 0.5127], ["C", 0.3333, 0.3333, 0.5127], ["C", 0.5, 0.6667, 0.5127], ["C", 0.5, 0.1667, 0.5127], ["C", 0.6667, 0.5, 0.5127], ["C", 0.8333, 0.8333, 0.5127], ["C", 0.6667, 1.0, 0.5127], ["C", 0.8333, 0.3333, 0.5127], ["C", 0.0, 0.6667, 0.5127], ["C", 0.0, 0.1667, 0.5127], ["Si", 0.1667, 0.5, 0.4727], ["Si", 0.3333, 0.8333, 0.4727], ["Si", 0.1667, 1.0, 0.4727], ["Si", 0.3333, 0.3333, 0.4727], ["Si", 0.5, 0.6667, 0.4727], ["Si", 0.5, 0.1667, 0.4727], ["Si", 0.6667, 0.5, 0.4727], ["Si", 0.8333, 0.8333, 0.4727], ["Si", 0.6667, 1.0, 0.4727], ["Si", 0.8333, 0.3333, 0.4727], ["Si", 0.0, 0.6667, 0.4727], ["Si", 0.0, 0.1667, 0.4727], ["C", 0.1667, 0.6667, 0.4594], ["C", 0.3333, 0.0, 0.4594], ["C", 0.1667, 0.1667, 0.4594], ["C", 0.3333, 0.5, 0.4594], ["C", 0.5, 0.8333, 0.4594], ["C", 0.5, 0.3333, 0.4594], ["C", 0.6667, 0.6667, 0.4594], ["C", 0.8333, 0.0, 0.4594], ["C", 0.6667, 0.1667, 0.4594], ["C", 0.8333, 0.5, 0.4594], ["C", 0.0, 0.8333, 0.4594], ["C", 0.0, 0.3333, 0.4594], ["Si", 0.1667, 0.6667, 0.4195], ["Si", 0.3333, 0.0, 0.4195], ["Si", 0.1667, 0.1667, 0.4195], ["Si", 0.3333, 0.5, 0.4195], ["Si", 0.5, 0.8333, 0.4195], ["Si", 0.5, 0.3333, 0.4195], ["Si", 0.6667, 0.6667, 0.4195], ["Si", 0.8333, 0.0, 0.4195], ["Si", 0.6667, 0.1667, 0.4195], ["Si", 0.8333, 0.5, 0.4195], ["Si", 0.0, 0.8333, 0.4195], ["Si", 0.0, 0.3333, 0.4195], ["C", 1.0, 0.5, 0.4063], ["C", 0.1667, 0.8333, 0.4063], ["C", 0.0, 0.0, 0.4063], ["C", 0.1667, 0.3333, 0.4063], ["C", 0.3333, 0.6667, 0.4063], ["C", 0.3333, 0.1667, 0.4063], ["C", 0.5, 0.5, 0.4063], ["C", 0.6667, 0.8333, 0.4063], ["C", 0.5, 1.0, 0.4063], ["C", 0.6667, 0.3333, 0.4063], ["C", 0.8333, 0.6667, 0.4063], ["C", 0.8333, 0.1667, 0.4063], ["Si", 1.0, 0.5, 0.3663], ["Si", 0.1667, 0.8333, 0.3663], ["Si", 0.0, 0.0, 0.3663], ["Si", 0.1667, 0.3333, 0.3663], ["Si", 0.3333, 0.6667, 0.3663], ["Si", 0.3333, 0.1667, 0.3663], ["Si", 0.5, 0.5, 0.3663], ["Si", 0.6667, 0.8333, 0.3663], ["Si", 0.5, 1.0, 0.3663], ["Si", 0.6667, 0.3333, 0.3663], ["Si", 0.8333, 0.6667, 0.3663], ["Si", 0.8333, 0.1667, 0.3663], ["C", 0.1667, 0.6667, 0.353], ["C", 0.3333, 0.0, 0.353], ["C", 0.1667, 0.1667, 0.353], ["C", 0.3333, 0.5, 0.353], ["C", 0.5, 0.8333, 0.353], ["C", 0.5, 0.3333, 0.353], ["C", 0.6667, 0.6667, 0.353], ["C", 0.8333, 0.0, 0.353], ["C", 0.6667, 0.1667, 0.353], ["C", 0.8333, 0.5, 0.353], ["C", 0.0, 0.8333, 0.353], ["C", 0.0, 0.3333, 0.353], ["H", 0.1667, 0.6667, 0.3303], ["H", 0.3333, 0.0, 0.3303], ["H", 0.1667, 0.1667, 0.3303], ["H", 0.3333, 0.5, 0.3303], ["H", 0.5, 0.8333, 0.3303], ["H", 0.5, 0.3333, 0.3303], ["H", 0.6667, 0.6667, 0.3303], ["H", 0.8333, 0.0, 0.3303], ["H", 0.6667, 0.1667, 0.3303], ["H", 0.8333, 0.5, 0.3303], ["H", 0.0, 0.8333, 0.3303], ["H", 0.0, 0.3333, 0.3303], ["Si", 0.0008, 0.5025, 0.0004], ["Si", 0.162, 0.8329, 0.0007], ["Si", 0.9988, 0.9975, 0.999], ["Si", 0.1653, 0.3382, 0.9998], ["Si", 0.3295, 0.6649, 0.0002], ["Si", 0.3288, 0.1703, 0.9971], ["Si", 0.4979, 0.5005, 0.0003], ["Si", 0.6638, 0.8332, 0.9988], ["Si", 0.4908, 0.9981, 0.0005], ["Si", 0.6669, 0.3343, 0.9998], ["Si", 0.8309, 0.6681, 0.0013], ["Si", 0.8288, 0.1698, 0.9987], ["C", 0.1656, 0.6685, 0.0138], ["C", 0.3272, 0.0025, 0.0129], ["C", 0.1626, 0.1684, 0.0118], ["C", 0.3309, 0.5001, 0.0139], ["C", 0.4969, 0.8327, 0.0125], ["C", 0.4985, 0.3322, 0.0123], ["C", 0.6648, 0.6684, 0.0135], ["C", 0.8326, 0.0023, 0.0111], ["C", 0.6623, 0.165, 0.013], ["C", 0.8329, 0.5011, 0.0131], ["C", 0.9974, 0.8344, 0.0145], ["C", 0.9969, 0.3334, 0.0131], ["Si", 0.1665, 0.6671, 0.0535], ["Si", 0.3322, 0.001, 0.0529], ["Si", 0.166, 0.1669, 0.0526], ["Si", 0.3327, 0.4998, 0.0534], ["Si", 0.4995, 0.8329, 0.0529], ["Si", 0.4995, 0.3325, 0.0526], ["Si", 0.6663, 0.6672, 0.0532], ["Si", 0.8335, 0.0006, 0.0524], ["Si", 0.6659, 0.1663, 0.053], ["Si", 0.8334, 0.5002, 0.0532], ["Si", 0.9997, 0.8339, 0.0537], ["Si", 0.9994, 0.333, 0.0531], ["C", 0.1667, 0.5, 0.0664], ["C", 0.3333, 0.8333, 0.0664], ["C", 0.1667, 1.0, 0.0664], ["C", 0.3333, 0.3333, 0.0664], ["C", 0.5, 0.6667, 0.0664], ["C", 0.5, 0.1667, 0.0664], ["C", 0.6667, 0.5, 0.0664], ["C", 0.8333, 0.8333, 0.0664], ["C", 0.6667, 1.0, 0.0664], ["C", 0.8333, 0.3333, 0.0664], ["C", 0.0, 0.6667, 0.0664], ["C", 0.0, 0.1667, 0.0664], ["Si", 0.1667, 0.5, 0.1064], ["Si", 0.3333, 0.8333, 0.1064], ["Si", 0.1667, 1.0, 0.1064], ["Si", 0.3333, 0.3333, 0.1064], ["Si", 0.5, 0.6667, 0.1064], ["Si", 0.5, 0.1667, 0.1064], ["Si", 0.6667, 0.5, 0.1064], ["Si", 0.8333, 0.8333, 0.1064], ["Si", 0.6667, 1.0, 0.1064], ["Si", 0.8333, 0.3333, 0.1064], ["Si", 0.0, 0.6667, 0.1064], ["Si", 0.0, 0.1667, 0.1064], ["C", 0.1667, 0.6667, 0.1197], ["C", 0.3333, 0.0, 0.1197], ["C", 0.1667, 0.1667, 0.1197], ["C", 0.3333, 0.5, 0.1197], ["C", 0.5, 0.8333, 0.1197], ["C", 0.5, 0.3333, 0.1197], ["C", 0.6667, 0.6667, 0.1197], ["C", 0.8333, 0.0, 0.1197], ["C", 0.6667, 0.1667, 0.1197], ["C", 0.8333, 0.5, 0.1197], ["C", 0.0, 0.8333, 0.1197], ["C", 0.0, 0.3333, 0.1197], ["Si", 0.1667, 0.6667, 0.1596], ["Si", 0.3333, 0.0, 0.1596], ["Si", 0.1667, 0.1667, 0.1596], ["Si", 0.3333, 0.5, 0.1596], ["Si", 0.5, 0.8333, 0.1596], ["Si", 0.5, 0.3333, 0.1596], ["Si", 0.6667, 0.6667, 0.1596], ["Si", 0.8333, 0.0, 0.1596], ["Si", 0.6667, 0.1667, 0.1596], ["Si", 0.8333, 0.5, 0.1596], ["Si", 0.0, 0.8333, 0.1596], ["Si", 0.0, 0.3333, 0.1596], ["C", 1.0, 0.5, 0.1728], ["C", 0.1667, 0.8333, 0.1728], ["C", 0.0, 0.0, 0.1728], ["C", 0.1667, 0.3333, 0.1728], ["C", 0.3333, 0.6667, 0.1728], ["C", 0.3333, 0.1667, 0.1728], ["C", 0.5, 0.5, 0.1728], ["C", 0.6667, 0.8333, 0.1728], ["C", 0.5, 1.0, 0.1728], ["C", 0.6667, 0.3333, 0.1728], ["C", 0.8333, 0.6667, 0.1728], ["C", 0.8333, 0.1667, 0.1728], ["Si", 1.0, 0.5, 0.2128], ["Si", 0.1667, 0.8333, 0.2128], ["Si", 0.0, 0.0, 0.2128], ["Si", 0.1667, 0.3333, 0.2128], ["Si", 0.3333, 0.6667, 0.2128], ["Si", 0.3333, 0.1667, 0.2128], ["Si", 0.5, 0.5, 0.2128], ["Si", 0.6667, 0.8333, 0.2128], ["Si", 0.5, 1.0, 0.2128], ["Si", 0.6667, 0.3333, 0.2128], ["Si", 0.8333, 0.6667, 0.2128], ["Si", 0.8333, 0.1667, 0.2128], ["C", 0.1667, 0.6667, 0.2262], ["C", 0.3333, 0.0, 0.2262], ["C", 0.1667, 0.1667, 0.2262], ["C", 0.3333, 0.5, 0.2262], ["C", 0.5, 0.8333, 0.2262], ["C", 0.5, 0.3333, 0.2262], ["C", 0.6667, 0.6667, 0.2262], ["C", 0.8333, 0.0, 0.2262], ["C", 0.6667, 0.1667, 0.2262], ["C", 0.8333, 0.5, 0.2262], ["C", 0.0, 0.8333, 0.2262], ["C", 0.0, 0.3333, 0.2262], ["H", 0.1667, 0.6667, 0.2488], ["H", 0.3333, 0.0, 0.2488], ["H", 0.1667, 0.1667, 0.2488], ["H", 0.3333, 0.5, 0.2488], ["H", 0.5, 0.8333, 0.2488], ["H", 0.5, 0.3333, 0.2488], ["H", 0.6667, 0.6667, 0.2488], ["H", 0.8333, 0.0, 0.2488], ["H", 0.6667, 0.1667, 0.2488], ["H", 0.8333, 0.5, 0.2488], ["H", 0.0, 0.8333, 0.2488], ["H", 0.0, 0.3333, 0.2488], ["O", 0.6723, 0.0942, 0.7454], ["O", 0.7291, 0.7155, 0.6634], ["O", 0.4246, 0.3755, 0.7046], ["O", 0.3075, 0.6234, 0.6116], ["Si", 0.8561, 0.7022, 0.6483], ["O", 0.3475, 0.3673, 0.9085], ["O", 0.9436, 0.8211, 0.8117], ["O", 0.9085, 0.235, 0.7047], ["Sc", 0.8034, 0.4231, 0.8364], ["O", 0.6786, 0.3331, 0.6168], ["O", 0.8482, 0.3578, 0.917], ["O", 0.0612, 0.9019, 0.7604], ["O", 0.5214, 0.8743, 0.9238], ["O", 0.0053, 0.4771, 0.6121], ["Si", 0.3189, 0.9287, 0.8809], ["Si", 0.5901, 0.2591, 0.7894], ["Si", 0.9145, 0.8038, 0.7788], ["Si", 0.3962, 0.5739, 0.6328], ["Si", 0.9925, 0.8161, 0.9527], ["Si", 0.6498, 0.8413, 0.9305], ["Si", 0.9584, 0.3815, 0.6841], ["O", 0.4072, 0.5793, 0.8689], ["Si", 0.5817, 0.9064, 0.6347], ["O", 0.0465, 0.0167, 0.6137], ["Si", 0.1948, 0.0209, 0.6256], ["O", 0.872, 0.819, 0.7189], ["O", 0.3066, 0.6462, 0.9658], ["O", 0.6649, 0.8369, 0.9648], ["O", 0.1483, 0.857, 0.8742], ["O", 0.0107, 0.2789, 0.7561], ["O", 0.1812, 0.3645, 0.7086], ["O", 0.9015, 0.1181, 0.8115], ["O", 0.4641, 0.9891, 0.9668], ["Si", 0.1692, 0.8916, 0.6771], ["O", 0.5525, 0.2686, 0.8224], ["Si", 0.3368, 0.4535, 0.6938], ["O", 0.6592, 0.0168, 0.8381], ["O", 0.7009, 0.4914, 0.9131], ["O", 0.3414, 0.9677, 0.9145], ["Si", 0.6828, 0.5228, 0.7506], ["O", 0.8023, 0.9687, 0.9189], ["O", 0.0531, 0.5311, 0.7], ["Sc", 0.8346, 0.17, 0.7786], ["O", 0.6716, 0.8844, 0.719], ["O", 0.3964, 0.859, 0.7418], ["Si", 0.7502, 0.2616, 0.9438], ["O", 0.6964, 0.7953, 0.8258], ["O", 0.155, 0.3342, 0.6108], ["O", 0.4184, 0.3403, 0.8581], ["O", 0.7519, 0.5749, 0.8315], ["O", 0.1369, 0.822, 0.9661], ["O", 0.0462, 0.0948, 0.7241], ["O", 0.6452, 0.9766, 0.6655], ["Si", 0.5541, 0.3378, 0.6999], ["Si", 0.5952, 0.8677, 0.8197], ["O", 0.6896, 0.3397, 0.9654], ["Si", 0.0361, 0.9403, 0.7285], ["O", 0.8492, 0.5486, 0.6514], ["O", 0.4819, 0.0969, 0.7773], ["O", 0.8446, 0.7109, 0.6137], ["Sc", 0.1931, 0.2181, 0.934], ["Si", 0.3406, 0.6765, 0.8553], ["O", 0.3802, 0.8239, 0.873], ["O", 0.5809, 0.3694, 0.6658], ["O", 0.1678, 0.3618, 0.9641], ["O", 0.163, 0.329, 0.8664], ["Sc", 0.0561, 0.4277, 0.8805], ["O", 0.6895, 0.4524, 0.7202], ["O", 0.5933, 0.9237, 0.7866], ["O", 0.3986, 0.0787, 0.8628], ["Si", 0.8119, 0.7443, 0.8356], ["O", 0.9775, 0.7811, 0.9196], ["Si", 0.7772, 0.4272, 0.8952], ["O", 0.6124, 0.697, 0.9149], ["Si", 0.9374, 0.077, 0.8999], ["Sc", 0.6076, 0.7697, 0.6837], ["O", 0.4299, 0.7467, 0.8257], ["Si", 0.0149, 0.8599, 0.889], ["Si", 0.7354, 0.8044, 0.7381], ["O", 0.6833, 0.8774, 0.6129], ["O", 0.8812, 0.2911, 0.8491], ["Si", 0.7197, 0.3858, 0.6496], ["O", 0.8692, 0.1939, 0.6133], ["O", 0.846, 0.6851, 0.9668], ["O", 0.4955, 0.5034, 0.967], ["O", 0.0198, 0.501, 0.9659], ["O", 0.2635, 0.8127, 0.6794], ["O", 0.1823, 0.8706, 0.6126], ["O", 0.3357, 0.4622, 0.659], ["Si", 0.1642, 0.5129, 0.9502], ["O", 0.4908, 0.5259, 0.6132], ["O", 0.4006, 0.6245, 0.7021], ["Si", 0.4948, 0.2458, 0.8551], ["O", 0.0255, 0.2282, 0.9158], ["O", 0.3111, 0.1796, 0.9631], ["O", 0.8349, 0.6346, 0.7668], ["O", 0.9086, 0.5189, 0.8737], ["O", 0.0414, 0.3588, 0.6575], ["O", 0.7603, 0.3028, 0.7928], ["Si", 0.3278, 0.4043, 0.8747], ["Si", 0.4786, 0.9912, 0.9331], ["O", 0.8827, 0.8018, 0.8667], ["O", 0.8083, 0.8695, 0.7686], ["O", 0.0634, 0.0274, 0.8992], ["O", 0.4845, 0.7368, 0.6474], ["O", 0.3307, 0.1629, 0.6113], ["O", 0.1663, 0.5247, 0.9173], ["O", 0.5068, 0.9785, 0.6155], ["O", 0.0118, 0.8113, 0.6617], ["O", 0.6113, 0.1493, 0.9255], ["O", 0.885, 0.0659, 0.868], ["Sc", 0.6705, 0.1065, 0.703], ["O", 0.8197, 0.1857, 0.9639], ["Si", 0.0163, 0.3392, 0.6244], ["Si", 0.0417, 0.2429, 0.7256], ["Si", 0.5193, 0.9794, 0.7622], ["O", 0.1539, 0.93, 0.7094], ["O", 0.7886, 0.3094, 0.6707], ["O", 0.6529, 0.3156, 0.871], ["Si", 0.8368, 0.1263, 0.8417], ["Sc", 0.5433, 0.5068, 0.9278], ["O", 0.6195, 0.6313, 0.7416], ["Sc", 0.2613, 0.7058, 0.7126], ["O", 0.5824, 0.3849, 0.7708], ["O", 0.5346, 0.1793, 0.7043], ["O", 0.2417, 0.0399, 0.6582], ["O", 0.0055, 0.9734, 0.9636], ["O", 0.17, 0.5812, 0.8521]]}, "structure_after_r2scan": {"lattice_angstrom": [[9.228, 5.328, 0.0], [-9.228, 5.328, 0.0], [0.0, 0.0, 47.321]], "sites_fractional": [["Si", 0.0023, 0.4987, 0.5784], ["Si", 0.1713, 0.8377, 0.5786], ["Si", 0.0097, 0.0027, 0.5796], ["Si", 0.1687, 0.3321, 0.5764], ["Si", 0.3296, 0.6583, 0.578], ["Si", 0.339, 0.1697, 0.5778], ["Si", 0.5016, 0.5049, 0.579], ["Si", 0.6721, 0.8392, 0.5791], ["Si", 0.5018, 0.9948, 0.5804], ["Si", 0.6715, 0.3331, 0.582], ["Si", 0.8381, 0.6734, 0.5802], ["Si", 0.8405, 0.1691, 0.5789], ["C", 0.1677, 0.6682, 0.5664], ["C", 0.3404, 0.0019, 0.5657], ["C", 0.1714, 0.1676, 0.5647], ["C", 0.3351, 0.4977, 0.5641], ["C", 0.4998, 0.8295, 0.5663], ["C", 0.5071, 0.338, 0.5676], ["C", 0.6703, 0.6705, 0.5667], ["C", 0.8409, 0.0026, 0.5665], ["C", 0.6689, 0.1654, 0.5678], ["C", 0.8349, 0.5018, 0.5678], ["C", 0.0037, 0.8349, 0.5656], ["C", 0.0022, 0.334, 0.5639], ["Si", 0.1666, 0.6671, 0.526], ["Si", 0.335, 0.0001, 0.5259], ["Si", 0.167, 0.1664, 0.5254], ["Si", 0.3337, 0.4994, 0.5251], ["Si", 0.4996, 0.8324, 0.5261], ["Si", 0.5017, 0.3344, 0.5265], ["Si", 0.6673, 0.6675, 0.5263], ["Si", 0.8353, 0.0005, 0.5262], ["Si", 0.6667, 0.1664, 0.5267], ["Si", 0.8331, 0.5001, 0.5267], ["Si", 0.0003, 0.8336, 0.5259], ["Si", 1.0, 0.3331, 0.5251], ["C", 0.1667, 0.5, 0.5127], ["C", 0.3333, 0.8333, 0.5127], ["C", 0.1667, 1.0, 0.5127], ["C", 0.3333, 0.3333, 0.5127], ["C", 0.5, 0.6667, 0.5127], ["C", 0.5, 0.1667, 0.5127], ["C", 0.6667, 0.5, 0.5127], ["C", 0.8333, 0.8333, 0.5127], ["C", 0.6667, 1.0, 0.5127], ["C", 0.8333, 0.3333, 0.5127], ["C", 0.0, 0.6667, 0.5127], ["C", 0.0, 0.1667, 0.5127], ["Si", 0.1667, 0.5, 0.4727], ["Si", 0.3333, 0.8333, 0.4727], ["Si", 0.1667, 1.0, 0.4727], ["Si", 0.3333, 0.3333, 0.4727], ["Si", 0.5, 0.6667, 0.4727], ["Si", 0.5, 0.1667, 0.4727], ["Si", 0.6667, 0.5, 0.4727], ["Si", 0.8333, 0.8333, 0.4727], ["Si", 0.6667, 1.0, 0.4727], ["Si", 0.8333, 0.3333, 0.4727], ["Si", 0.0, 0.6667, 0.4727], ["Si", 0.0, 0.1667, 0.4727], ["C", 0.1667, 0.6667, 0.4594], ["C", 0.3333, 0.0, 0.4594], ["C", 0.1667, 0.1667, 0.4594], ["C", 0.3333, 0.5, 0.4594], ["C", 0.5, 0.8333, 0.4594], ["C", 0.5, 0.3333, 0.4594], ["C", 0.6667, 0.6667, 0.4594], ["C", 0.8333, 0.0, 0.4594], ["C", 0.6667, 0.1667, 0.4594], ["C", 0.8333, 0.5, 0.4594], ["C", 0.0, 0.8333, 0.4594], ["C", 0.0, 0.3333, 0.4594], ["Si", 0.1667, 0.6667, 0.4195], ["Si", 0.3333, 0.0, 0.4195], ["Si", 0.1667, 0.1667, 0.4195], ["Si", 0.3333, 0.5, 0.4195], ["Si", 0.5, 0.8333, 0.4195], ["Si", 0.5, 0.3333, 0.4195], ["Si", 0.6667, 0.6667, 0.4195], ["Si", 0.8333, 0.0, 0.4195], ["Si", 0.6667, 0.1667, 0.4195], ["Si", 0.8333, 0.5, 0.4195], ["Si", 0.0, 0.8333, 0.4195], ["Si", 0.0, 0.3333, 0.4195], ["C", 1.0, 0.5, 0.4063], ["C", 0.1667, 0.8333, 0.4063], ["C", 0.0, 0.0, 0.4063], ["C", 0.1667, 0.3333, 0.4063], ["C", 0.3333, 0.6667, 0.4063], ["C", 0.3333, 0.1667, 0.4063], ["C", 0.5, 0.5, 0.4063], ["C", 0.6667, 0.8333, 0.4063], ["C", 0.5, 1.0, 0.4063], ["C", 0.6667, 0.3333, 0.4063], ["C", 0.8333, 0.6667, 0.4063], ["C", 0.8333, 0.1667, 0.4063], ["Si", 1.0, 0.5, 0.3663], ["Si", 0.1667, 0.8333, 0.3663], ["Si", 0.0, 0.0, 0.3663], ["Si", 0.1667, 0.3333, 0.3663], ["Si", 0.3333, 0.6667, 0.3663], ["Si", 0.3333, 0.1667, 0.3663], ["Si", 0.5, 0.5, 0.3663], ["Si", 0.6667, 0.8333, 0.3663], ["Si", 0.5, 1.0, 0.3663], ["Si", 0.6667, 0.3333, 0.3663], ["Si", 0.8333, 0.6667, 0.3663], ["Si", 0.8333, 0.1667, 0.3663], ["C", 0.1667, 0.6667, 0.353], ["C", 0.3333, 0.0, 0.353], ["C", 0.1667, 0.1667, 0.353], ["C", 0.3333, 0.5, 0.353], ["C", 0.5, 0.8333, 0.353], ["C", 0.5, 0.3333, 0.353], ["C", 0.6667, 0.6667, 0.353], ["C", 0.8333, 0.0, 0.353], ["C", 0.6667, 0.1667, 0.353], ["C", 0.8333, 0.5, 0.353], ["C", 0.0, 0.8333, 0.353], ["C", 0.0, 0.3333, 0.353], ["H", 0.1667, 0.6667, 0.3303], ["H", 0.3333, 0.0, 0.3303], ["H", 0.1667, 0.1667, 0.3303], ["H", 0.3333, 0.5, 0.3303], ["H", 0.5, 0.8333, 0.3303], ["H", 0.5, 0.3333, 0.3303], ["H", 0.6667, 0.6667, 0.3303], ["H", 0.8333, 0.0, 0.3303], ["H", 0.6667, 0.1667, 0.3303], ["H", 0.8333, 0.5, 0.3303], ["H", 0.0, 0.8333, 0.3303], ["H", 0.0, 0.3333, 0.3303], ["Si", 0.9998, 0.5007, 0.0006], ["Si", 0.1613, 0.8312, 0.0009], ["Si", 0.9975, 0.9956, 0.9993], ["Si", 0.1642, 0.3361, 0.0003], ["Si", 0.3283, 0.6631, 0.0004], ["Si", 0.3282, 0.1686, 0.9974], ["Si", 0.4973, 0.4991, 0.0004], ["Si", 0.6622, 0.8309, 0.9993], ["Si", 0.4899, 0.9963, 0.0006], ["Si", 0.6656, 0.3321, 0.9999], ["Si", 0.8296, 0.6664, 0.0016], ["Si", 0.8277, 0.1677, 0.9992], ["C", 0.1647, 0.6672, 0.014], ["C", 0.3266, 0.0009, 0.013], ["C", 0.1615, 0.1667, 0.0119], ["C", 0.3304, 0.4987, 0.014], ["C", 0.4959, 0.8313, 0.0127], ["C", 0.498, 0.3311, 0.0124], ["C", 0.6637, 0.6667, 0.0137], ["C", 0.8314, 0.0004, 0.0113], ["C", 0.6609, 0.1631, 0.0132], ["C", 0.8318, 0.4995, 0.013], ["C", 0.9966, 0.8329, 0.0146], ["C", 0.9959, 0.3318, 0.0133], ["Si", 0.1664, 0.6669, 0.0534], ["Si", 0.3319, 0.0007, 0.0529], ["Si", 0.1656, 0.1666, 0.0526], ["Si", 0.3327, 0.4996, 0.0533], ["Si", 0.4991, 0.8325, 0.0529], ["Si", 0.4994, 0.3321, 0.0526], ["Si", 0.6661, 0.6667, 0.0532], ["Si", 0.8334, 0.0003, 0.0524], ["Si", 0.6654, 0.1658, 0.053], ["Si", 0.8332, 0.4998, 0.0531], ["Si", 0.9996, 0.8336, 0.0537], ["Si", 0.9992, 0.3327, 0.0531], ["C", 0.1667, 0.5, 0.0664], ["C", 0.3333, 0.8333, 0.0664], ["C", 0.1667, 1.0, 0.0664], ["C", 0.3333, 0.3333, 0.0664], ["C", 0.5, 0.6667, 0.0664], ["C", 0.5, 0.1667, 0.0664], ["C", 0.6667, 0.5, 0.0664], ["C", 0.8333, 0.8333, 0.0664], ["C", 0.6667, 1.0, 0.0664], ["C", 0.8333, 0.3333, 0.0664], ["C", 0.0, 0.6667, 0.0664], ["C", 0.0, 0.1667, 0.0664], ["Si", 0.1667, 0.5, 0.1064], ["Si", 0.3333, 0.8333, 0.1064], ["Si", 0.1667, 1.0, 0.1064], ["Si", 0.3333, 0.3333, 0.1064], ["Si", 0.5, 0.6667, 0.1064], ["Si", 0.5, 0.1667, 0.1064], ["Si", 0.6667, 0.5, 0.1064], ["Si", 0.8333, 0.8333, 0.1064], ["Si", 0.6667, 1.0, 0.1064], ["Si", 0.8333, 0.3333, 0.1064], ["Si", 0.0, 0.6667, 0.1064], ["Si", 0.0, 0.1667, 0.1064], ["C", 0.1667, 0.6667, 0.1197], ["C", 0.3333, 0.0, 0.1197], ["C", 0.1667, 0.1667, 0.1197], ["C", 0.3333, 0.5, 0.1197], ["C", 0.5, 0.8333, 0.1197], ["C", 0.5, 0.3333, 0.1197], ["C", 0.6667, 0.6667, 0.1197], ["C", 0.8333, 0.0, 0.1197], ["C", 0.6667, 0.1667, 0.1197], ["C", 0.8333, 0.5, 0.1197], ["C", 0.0, 0.8333, 0.1197], ["C", 0.0, 0.3333, 0.1197], ["Si", 0.1667, 0.6667, 0.1596], ["Si", 0.3333, 0.0, 0.1596], ["Si", 0.1667, 0.1667, 0.1596], ["Si", 0.3333, 0.5, 0.1596], ["Si", 0.5, 0.8333, 0.1596], ["Si", 0.5, 0.3333, 0.1596], ["Si", 0.6667, 0.6667, 0.1596], ["Si", 0.8333, 0.0, 0.1596], ["Si", 0.6667, 0.1667, 0.1596], ["Si", 0.8333, 0.5, 0.1596], ["Si", 0.0, 0.8333, 0.1596], ["Si", 0.0, 0.3333, 0.1596], ["C", 1.0, 0.5, 0.1728], ["C", 0.1667, 0.8333, 0.1728], ["C", 0.0, 0.0, 0.1728], ["C", 0.1667, 0.3333, 0.1728], ["C", 0.3333, 0.6667, 0.1728], ["C", 0.3333, 0.1667, 0.1728], ["C", 0.5, 0.5, 0.1728], ["C", 0.6667, 0.8333, 0.1728], ["C", 0.5, 1.0, 0.1728], ["C", 0.6667, 0.3333, 0.1728], ["C", 0.8333, 0.6667, 0.1728], ["C", 0.8333, 0.1667, 0.1728], ["Si", 1.0, 0.5, 0.2128], ["Si", 0.1667, 0.8333, 0.2128], ["Si", 0.0, 0.0, 0.2128], ["Si", 0.1667, 0.3333, 0.2128], ["Si", 0.3333, 0.6667, 0.2128], ["Si", 0.3333, 0.1667, 0.2128], ["Si", 0.5, 0.5, 0.2128], ["Si", 0.6667, 0.8333, 0.2128], ["Si", 0.5, 1.0, 0.2128], ["Si", 0.6667, 0.3333, 0.2128], ["Si", 0.8333, 0.6667, 0.2128], ["Si", 0.8333, 0.1667, 0.2128], ["C", 0.1667, 0.6667, 0.2262], ["C", 0.3333, 0.0, 0.2262], ["C", 0.1667, 0.1667, 0.2262], ["C", 0.3333, 0.5, 0.2262], ["C", 0.5, 0.8333, 0.2262], ["C", 0.5, 0.3333, 0.2262], ["C", 0.6667, 0.6667, 0.2262], ["C", 0.8333, 0.0, 0.2262], ["C", 0.6667, 0.1667, 0.2262], ["C", 0.8333, 0.5, 0.2262], ["C", 0.0, 0.8333, 0.2262], ["C", 0.0, 0.3333, 0.2262], ["H", 0.1667, 0.6667, 0.2488], ["H", 0.3333, 0.0, 0.2488], ["H", 0.1667, 0.1667, 0.2488], ["H", 0.3333, 0.5, 0.2488], ["H", 0.5, 0.8333, 0.2488], ["H", 0.5, 0.3333, 0.2488], ["H", 0.6667, 0.6667, 0.2488], ["H", 0.8333, 0.0, 0.2488], ["H", 0.6667, 0.1667, 0.2488], ["H", 0.8333, 0.5, 0.2488], ["H", 0.0, 0.8333, 0.2488], ["H", 0.0, 0.3333, 0.2488], ["O", 0.6704, 0.0801, 0.7461], ["O", 0.7225, 0.7, 0.6635], ["O", 0.4244, 0.3676, 0.7049], ["O", 0.3056, 0.6187, 0.6118], ["Si", 0.8504, 0.6881, 0.6484], ["O", 0.3365, 0.3517, 0.909], ["O", 0.9362, 0.8125, 0.8121], ["O", 0.9066, 0.2215, 0.705], ["Sc", 0.7993, 0.414, 0.8369], ["O", 0.6763, 0.3246, 0.617], ["O", 0.8443, 0.3508, 0.9172], ["O", 0.0566, 0.8927, 0.7609], ["O", 0.5148, 0.8622, 0.9247], ["O", 0.004, 0.473, 0.6126], ["Si", 0.3138, 0.917, 0.8812], ["Si", 0.5874, 0.2477, 0.7898], ["Si", 0.9093, 0.7948, 0.7791], ["Si", 0.3928, 0.5666, 0.6327], ["Si", 0.991, 0.8131, 0.9529], ["Si", 0.6446, 0.8309, 0.9312], ["Si", 0.9548, 0.3691, 0.6848], ["O", 0.3957, 0.5617, 0.8699], ["Si", 0.5774, 0.8988, 0.6349], ["O", 0.0442, 0.0111, 0.6142], ["Si", 0.1923, 0.0151, 0.626], ["O", 0.8671, 0.8036, 0.7195], ["O", 0.3038, 0.6411, 0.9661], ["O", 0.661, 0.8292, 0.9654], ["O", 0.1439, 0.8508, 0.8744], ["O", 0.0117, 0.2572, 0.756], ["O", 0.1797, 0.3521, 0.7085], ["O", 0.8924, 0.107, 0.8125], ["O", 0.461, 0.9853, 0.967], ["Si", 0.1637, 0.876, 0.6767], ["O", 0.5487, 0.2585, 0.8226], ["Si", 0.3353, 0.4439, 0.6938], ["O", 0.6472, 0.0033, 0.8381], ["O", 0.6933, 0.4793, 0.9141], ["O", 0.3388, 0.9601, 0.9146], ["Si", 0.6793, 0.512, 0.7512], ["O", 0.7977, 0.9597, 0.9202], ["O", 0.0481, 0.5174, 0.7013], ["Sc", 0.8343, 0.159, 0.7787], ["O", 0.668, 0.8719, 0.7188], ["O", 0.3935, 0.8492, 0.7414], ["Si", 0.7468, 0.2545, 0.9442], ["O", 0.6885, 0.7842, 0.8267], ["O", 0.1541, 0.3309, 0.6112], ["O", 0.4072, 0.3222, 0.8588], ["O", 0.7454, 0.5644, 0.8319], ["O", 0.1349, 0.8193, 0.9664], ["O", 0.0486, 0.0799, 0.7219], ["O", 0.6403, 0.9665, 0.6659], ["Si", 0.552, 0.3265, 0.7005], ["Si", 0.5843, 0.8526, 0.8203], ["O", 0.6856, 0.3324, 0.9654], ["Si", 0.0325, 0.924, 0.7283], ["O", 0.8436, 0.535, 0.6526], ["O", 0.4798, 0.0852, 0.7777], ["O", 0.8426, 0.6984, 0.614], ["Sc", 0.1828, 0.2062, 0.9354], ["Si", 0.3298, 0.6596, 0.8563], ["O", 0.3687, 0.8061, 0.8743], ["O", 0.5762, 0.3523, 0.6664], ["O", 0.1645, 0.3561, 0.9644], ["O", 0.1513, 0.3113, 0.867], ["Sc", 0.0459, 0.4113, 0.882], ["O", 0.6878, 0.4425, 0.7207], ["O", 0.5805, 0.9038, 0.7869], ["O", 0.3981, 0.0652, 0.8627], ["Si", 0.8046, 0.7336, 0.836], ["O", 0.9759, 0.7753, 0.9199], ["Si", 0.7701, 0.4183, 0.8956], ["O", 0.6092, 0.6871, 0.9156], ["Si", 0.9284, 0.0666, 0.9002], ["Sc", 0.6031, 0.7588, 0.6835], ["O", 0.4201, 0.7308, 0.8269], ["Si", 0.0092, 0.8516, 0.889], ["Si", 0.7306, 0.7917, 0.7382], ["O", 0.6798, 0.8701, 0.6133], ["O", 0.8688, 0.2767, 0.8506], ["Si", 0.7156, 0.3721, 0.65], ["O", 0.8679, 0.1894, 0.6136], ["O", 0.8448, 0.6839, 0.9671], ["O", 0.4938, 0.4997, 0.967], ["O", 0.0187, 0.4976, 0.966], ["O", 0.2599, 0.7985, 0.6782], ["O", 0.1814, 0.8661, 0.6129], ["O", 0.3346, 0.4552, 0.6591], ["Si", 0.1622, 0.5074, 0.9506], ["O", 0.4895, 0.5212, 0.6134], ["O", 0.3969, 0.6142, 0.7025], ["Si", 0.4891, 0.2332, 0.8552], ["O", 0.0158, 0.2186, 0.9159], ["O", 0.3093, 0.1769, 0.9635], ["O", 0.8309, 0.6246, 0.7675], ["O", 0.9012, 0.5096, 0.8741], ["O", 0.0383, 0.3513, 0.6578], ["O", 0.7571, 0.2904, 0.7931], ["Si", 0.3162, 0.3862, 0.8752], ["Si", 0.4756, 0.9825, 0.9333], ["O", 0.8752, 0.7894, 0.8672], ["O", 0.8036, 0.8608, 0.7685], ["O", 0.0551, 0.0182, 0.8992], ["O", 0.4801, 0.7291, 0.6476], ["O", 0.3283, 0.1579, 0.6121], ["O", 0.1634, 0.5143, 0.9176], ["O", 0.5043, 0.973, 0.6158], ["O", 0.0054, 0.7978, 0.662], ["O", 0.6105, 0.1391, 0.9256], ["O", 0.8687, 0.0494, 0.8688], ["Sc", 0.667, 0.0937, 0.7036], ["O", 0.818, 0.1818, 0.9644], ["Si", 0.0147, 0.3348, 0.6246], ["Si", 0.0413, 0.2264, 0.725], ["Si", 0.5155, 0.9668, 0.7625], ["O", 0.147, 0.9029, 0.7099], ["O", 0.7846, 0.2965, 0.6715], ["O", 0.646, 0.3074, 0.8715], ["Si", 0.824, 0.1128, 0.8425], ["Sc", 0.5336, 0.495, 0.9279], ["O", 0.6143, 0.6193, 0.7426], ["Sc", 0.2557, 0.6956, 0.7124], ["O", 0.5793, 0.3737, 0.7712], ["O", 0.5321, 0.1683, 0.7061], ["O", 0.2341, 0.0277, 0.6589], ["O", 0.0056, 0.972, 0.9636], ["O", 0.1595, 0.5637, 0.853]]}, "definitions": "The barrier for holes is the channel's valence edge less the insulator's, and that for electrons is the insulator's conduction edge less the channel's. By our own rule, the glass's valence edge passes over one filled level for every 20 anions, which in oxides usually puts it 0.2 to 0.7 eV under the highest, and with nitrogen can put it further. Its conduction edge passes over up to as many empty levels that are spread over fewer than ten atoms.", "run_times": ["r²SCAN and HSE06 on the channel's crystal (8 atoms): 8 s on 16 vCPUs (Intel Xeon).", "melt, quench and vibrations of the glass with PET-MAD, 6 runs (116 atoms): 1,742 to 3,213 s each on 4 vCPUs (AMD EPYC, Intel Xeon).", "r²SCAN relaxation of the glass in the DFT code, 6 runs (116 atoms): 104 to 599 s each on 16 vCPUs (AMD EPYC, Intel Xeon).", "levels of the glass in the DFT code, once with HSE06 and twice with dielectric-dependent PBE0, 6 runs (116 atoms): 260 to 508 s each on 16 vCPUs (AMD EPYC, Intel Xeon).", "melt and quench of the insulator on the channel with PET-MAD, 10 runs (296 atoms): 792 to 1,860 s each on 16 vCPUs (AMD EPYC, Intel Xeon).", "r²SCAN relaxation of the stack in the DFT code, 10 runs (392 atoms): 234 to 524 s each on 16 vCPUs (AMD EPYC, Intel Xeon)."]}